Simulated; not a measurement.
{"title": "The residual resistivity of LiAl (B32) with a long-range order of 0.00", "composition, at.%": {"Li": 50.0, "Al": 50.0}, "the perfect crystal": "LiAl (B32), Fd-3m (227)", "series": ["The residual resistivity of LiAl (B32) as it loses its order", "The residual resistivity of aluminides with a long-range order of about 0"], "method": "The Kubo–Greenwood formula, summed by our own script on the levels and velocities of plane-wave PAW DFT in VASP 6.6.1, in r²SCAN, PBEsol and LDA, all on structures that PBEsol relaxed at 400 eV on 2×2×2 k-points. Each method has one self-consistent run on each cell, on 8 other inequivalent k-points, at 400 eV, with a Gaussian smearing of 0.1 eV and the PBE PAW datasets Li and Al. The runs have no spin, and no moments were tried. A periodic cell conducts perfectly by itself, so each one's conductivity, as a mean over directions, was summed with an added scattering rate η of 0.1 to 0.5 eV (a Lorentzian's half width), and fitted to 1/(ρ + aη) + cη. The result is the cells' mean ρ, and the extrapolation is our own. The atoms are at rest, so it leaves out phonons, as well as grain boundaries, surfaces, spin–orbit coupling and localisation beyond the cell.", "structures found by": "Three supercells of different shapes each had 96 Li and 96 Al sites. In each, 48 random atoms of each element swapped places. The long-range order is 1 less the shares of each element's sites that hold the other, so that 0 is random. Each cell was shaken and relaxed on the learned potential PET-MAD, and PBEsol then relaxed its atoms and its cell. The disorder is frozen in, and wasn't annealed. We didn't calculate whether the crystal would hold so much, or would hold it in this form, so a real film may instead have other defects, clusters or a second phase.", "our tests": "We compared about 680 of our results with about 3 defects for each 100 sites, in PBEsol, with the dilute limit by another method and program, which they needn't match exactly. In hosts with ample carriers, about 530 defects with no spin gave a median of 0.99 times that limit, with four fifths between 0.78 and 1.22 times, and all between 0.3 and 2.5. Another 70 weak scatterers, whose limit is under 5 µΩ·cm, gave 0.8 to 2.3 times, and 34 that were run with spin 0.2 to 1.9. In semimetals and other hosts with few carriers, 46 gave 0.1 to 3.3 times. That leaves out the cases that we call unresolved and ten whose guests lay in another place, and no larger amount was compared. The functionals share these errors, so their spread is no bound on them.", "lab check": "This method narrowly passed its lab check on crystals. r²SCAN (or PBEsol, for three with moments) was off by a factor of 1.32 on average, where our limit for passing is 1.35, against the measured residual resistivities of 21 crystals with 2 to 26% of vacancies or solutes. It gave 0.6 to 1.3 times the measured value, but 3.5 times for one nitride whose perfect crystal is unstable. It put in the right order all ten pairs that differ only in amount, and whose measured values differ by over 20%. None had interstitials or exchanged atoms, and none was of NiAl, TiN, Ru, Mo, Rh or Ir.", "doubts": ["Some of these results are doubtful; see the notes after them."], "results": {"r²SCAN": {"the residual resistivity, in µΩ·cm": 86.4, "the same from each cell alone, µΩ·cm": [70.2, 83.9, 105], "the same from η of 0.2 to 0.6 eV, µΩ·cm": 88.1, "states at the Fermi level, per eV and atom": 0.29, "the perfect crystal's states there": 0.18, "energy over the perfect crystal, eV per atom": 0.103}, "PBEsol": {"the residual resistivity, in µΩ·cm": 80.7, "the same from each cell alone, µΩ·cm": [66.1, 79.6, 96.4], "the same from η of 0.2 to 0.6 eV, µΩ·cm": 82.2, "states at the Fermi level, per eV and atom": 0.32, "the perfect crystal's states there": 0.22, "energy over the perfect crystal, eV per atom": 0.077}, "LDA": {"the residual resistivity, in µΩ·cm": 80.8, "the same from each cell alone, µΩ·cm": [66.4, 79.7, 96.2], "the same from η of 0.2 to 0.6 eV, µΩ·cm": 82.3, "states at the Fermi level, per eV and atom": 0.32, "the perfect crystal's states there": 0.22, "energy over the perfect crystal, eV per atom": 0.082}}, "the methods' range, as % of their mean": 7, "each element's rough share of the states at the Fermi level within the atoms' spheres, in r²SCAN, %": {"Li": 38, "Al": 62}, "the relaxed cells, in PBEsol": {"density, g/cm³": 1.73, "the perfect crystal's density, g/cm³": 1.77, "swelling over the perfect crystal with as many sites, % by volume (unsure by 0.5 points or more)": 2.2, "the largest principal strain of any cell against the perfect crystal, at equal volumes, % (unsure by up to 2 points)": 12.9, "rms move of the atoms from their sites, Å": 0.42, "shortest and typical distance from an atom of the first element to the nearest of the second, Å": {"Al–Al": [2.64, 2.78], "Al–Li": [2.6, 2.78], "Li–Li": [2.65, 2.78]}}, "the first cell": {"vectors, Å": [[10.456, 9.282, -0.065], [-11.013, 9.875, -5.727], [-7.378, 6.503, 11.382]], "atoms, Å": [["Li", -6.22, 14.78, -1.48], ["Li", -7.15, 12.56, -2.88], ["Li", -0.4, 0.39, -0.01], ["Li", -1.92, 17.18, -1.49], ["Li", -11.42, 10.32, -2.9], ["Li", -1.83, 17.25, -4.3], ["Li", -0.42, 12.71, 11.33], ["Li", 1.41, 11.05, 1.44], ["Li", 1.47, 11.12, -1.47], ["Li", -0.69, 9.91, -2.81], ["Li", -1.67, 7.66, 1.45], ["Li", -3.8, 6.44, -0.01], ["Li", 1.11, 8.33, 4.24], ["Li", 0.13, 5.9, 2.89], ["Li", -1.99, 4.75, 1.46], ["Li", 6.34, 12.89, -0.07], ["Li", 1.1, 8.24, 1.37], ["Li", 3.29, 9.46, -0.01], ["Li", -8.09, 16.41, 0.01], ["Li", -13.25, 11.97, 1.4], ["Li", -3.73, 18.89, -0.13], ["Li", -5.84, 17.7, -1.46], ["Li", 3.0, 6.59, 2.86], ["Li", -11.13, 13.05, -0.02], ["Li", -3.75, 18.86, -3.01], ["Li", -9.58, 8.58, 1.37], ["Li", -4.34, 13.19, -2.9], ["Li", -9.6, 8.59, -1.49], ["Li", -3.54, 9.25, 2.82], ["Li", -5.63, 8.04, 1.42], ["Li", -7.73, 6.95, -0.02], ["Li", -3.48, 9.33, -0.09], ["Li", 2.73, 16.12, 2.81], ["Li", 1.77, 13.93, 1.32], ["Li", -0.38, 12.77, -0.05], ["Li", 1.42, 11.12, 7.02], ["Li", 3.6, 12.3, 5.57], ["Li", 3.58, 12.29, 2.79], ["Li", -10.74, 15.84, 2.73], ["Li", -4.1, 3.62, 5.66], ["Li", -7.68, 19.27, 2.78], ["Li", -9.91, 18.12, 1.38], ["Li", -13.0, 14.6, 4.23], ["Li", -5.57, 20.47, 1.35], ["Li", 3.38, 9.48, 5.57], ["Li", -6.2, 14.82, 4.1], ["Li", -11.44, 10.26, -0.05], ["Li", -1.89, 17.18, 4.1], ["Li", -7.13, 12.57, -0.02], ["Li", -11.42, 10.27, 2.78], ["Li", -2.24, 14.36, 7.07], ["Li", -4.4, 13.08, 5.61], ["Li", -2.24, 14.32, 4.16], ["Li", -5.35, 10.91, 7.07], ["Li", -9.56, 8.53, 4.26], ["Li", -0.1, 15.53, 2.69], ["Li", -2.57, 11.54, 9.88], ["Li", -3.47, 9.21, 8.58], ["Li", 2.68, 16.17, 5.69], ["Li", 1.81, 13.78, 9.84], ["Li", -2.5, 11.54, 7.06], ["Li", -3.46, 9.26, 5.63], ["Li", -7.74, 6.93, 8.55], ["Li", 1.73, 13.9, 7.01], ["Li", -2.14, 14.47, -4.37], ["Li", -11.77, 19.76, 5.53], ["Li", -12.62, 17.56, 4.17], ["Li", -7.39, 22.12, 5.61], ["Li", -5.33, 10.93, -4.33], ["Li", -16.85, 15.11, 4.27], ["Li", -7.97, 16.46, 5.54], ["Li", -13.24, 11.88, 7.12], ["Li", -3.81, 18.98, 5.65], ["Li", -5.84, 17.67, 4.16], ["Li", -9.03, 14.2, 7.09], ["Li", -11.1, 12.97, 5.66], ["Li", -3.75, 18.8, 2.79], ["Li", -7.19, 12.57, 8.56], ["Li", -11.43, 10.2, 5.68], ["Li", -6.19, 14.83, 7.14], ["Li", -7.21, 12.48, 5.63], ["Li", -1.02, 19.45, 8.5], ["Li", -1.93, 17.2, 7.09], ["Li", -4.08, 16.04, 5.61], ["Li", 5.1, 7.77, 1.33], ["Li", 2.98, 6.6, -0.07], ["Li", -5.35, 10.87, 10.0], ["Li", -7.52, 9.65, 8.54], ["Li", 7.2, 9.12, -0.1], ["Li", 2.04, 4.36, 1.46], ["Li", -0.08, 15.56, 8.5], ["Li", -0.34, 12.8, -2.94], ["Li", -9.78, 18.03, 7.04], ["Li", -10.79, 15.87, 5.65], ["Li", -7.72, 6.97, -2.89], ["Li", -5.66, 20.48, 7.07], ["Al", -9.26, 11.42, -4.3], ["Al", -4.09, 15.99, -2.92], ["Al", -6.19, 14.82, -4.33], ["Al", -14.51, 19.13, 5.69], ["Al", -9.27, 11.42, -1.46], ["Al", -0.73, 9.9, -0.01], ["Al", -1.6, 7.67, -1.41], ["Al", -3.72, 6.46, -2.82], ["Al", 4.53, 14.5, 1.35], ["Al", 3.57, 12.32, -0.08], ["Al", -5.95, 5.33, -1.4], ["Al", -3.75, 18.82, 8.45], ["Al", 5.45, 10.65, 4.15], ["Al", 3.31, 9.44, 2.83], ["Al", 0.15, 5.99, 0.02], ["Al", -1.96, 4.75, 4.28], ["Al", 6.33, 12.86, 2.77], ["Al", 5.37, 10.64, 1.38], ["Al", -5.9, 17.56, 1.37], ["Al", -9.0, 14.19, -1.44], ["Al", -11.12, 13.03, -2.86], ["Al", -8.92, 14.2, 1.38], ["Al", -2.84, 21.09, -1.57], ["Al", -2.2, 14.42, 1.29], ["Al", -4.37, 13.2, -0.06], ["Al", -5.28, 10.99, -1.47], ["Al", -7.47, 9.77, -2.89], ["Al", -0.08, 15.62, -0.09], ["Al", -2.21, 14.39, -1.54], ["Al", -5.32, 10.89, 1.38], ["Al", -7.42, 9.76, -0.05], ["Al", -0.03, 15.61, -2.84], ["Al", -2.56, 11.55, 4.24], ["Al", 1.67, 13.91, 4.19], ["Al", -0.42, 12.73, 2.77], ["Al", -2.58, 11.53, 1.38], ["Al", -5.65, 8.02, 4.3], ["Al", -0.68, 9.95, 5.67], ["Al", -1.59, 7.65, 4.26], ["Al", -3.78, 6.44, 2.9], ["Al", -5.91, 5.25, 7.14], ["Al", 1.38, 11.09, 4.21], ["Al", -0.76, 9.91, 2.81], ["Al", -1.62, 7.64, 7.07], ["Al", -3.76, 6.46, 5.68], ["Al", 4.46, 14.56, 4.23], ["Al", -9.84, 18.2, 4.22], ["Al", -12.93, 14.71, 1.36], ["Al", -5.63, 20.53, 4.17], ["Al", -10.82, 15.86, -0.08], ["Al", -15.09, 13.48, 2.8], ["Al", -7.12, 12.52, 2.82], ["Al", -9.27, 11.41, 1.38], ["Al", -3.97, 16.02, 2.71], ["Al", -6.16, 14.83, 1.32], ["Al", -9.27, 11.33, 4.24], ["Al", -1.87, 17.25, 1.29], ["Al", -4.04, 16.06, -0.11], ["Al", -5.31, 10.87, 4.24], ["Al", -7.46, 9.68, 2.81], ["Al", 0.82, 17.8, 7.04], ["Al", -0.12, 15.61, 5.59], ["Al", -4.37, 13.21, 2.76], ["Al", -7.5, 9.68, 5.73], ["Al", -5.59, 8.05, 7.13], ["Al", -0.39, 12.7, 8.47], ["Al", -5.59, 8.1, 10.01], ["Al", -0.45, 12.79, 5.64], ["Al", -14.74, 16.3, 2.79], ["Al", 0.89, 17.85, -4.36], ["Al", -9.53, 20.99, 4.14], ["Al", -0.69, 9.89, 8.46], ["Al", -14.74, 16.33, 5.65], ["Al", -7.37, 22.09, 2.68], ["Al", -5.89, 17.62, 7.03], ["Al", -8.93, 14.19, 4.22], ["Al", -11.09, 13.02, 2.82], ["Al", -8.06, 16.49, 2.78], ["Al", -2.85, 21.07, 4.15], ["Al", 1.11, 8.24, -1.42], ["Al", -9.31, 11.31, 7.12], ["Al", 5.34, 10.63, -1.49], ["Al", -4.14, 15.95, 8.51], ["Al", -1.91, 4.84, -1.42], ["Al", 8.15, 11.24, 1.35], ["Al", -2.26, 14.31, 9.84], ["Al", -4.42, 13.2, 8.48], ["Al", -0.16, 3.18, 0.04], ["Al", 0.8, 17.8, 9.86], ["Al", -2.5, 11.6, -1.46], ["Al", -3.43, 9.36, -2.9], ["Al", -12.93, 14.67, 7.12], ["Al", -15.06, 13.44, 5.67], ["Al", 1.8, 14.0, -1.5], ["Al", -5.58, 8.17, -1.5], ["Al", -7.69, 19.28, 5.58]]}, "notes_on_the_results": {"doubts": ["A cell changed its shape by 13%, which a film's surroundings might not allow. So it may no longer have the named structure."]}, "run_times": ["relaxations with the learned potential PET-MAD, and not DFT, 4 runs (192 atoms): 37 to 90 s each on 4 vCPUs (AMD EPYC).", "PBEsol relaxation, in VASP, 4 runs (192 atoms): 100 to 422 s each on 32 vCPUs (AMD EPYC).", "r²SCAN single point with optical matrix elements, in VASP, 6 runs (192 atoms): 623 to 889 s each on 32 vCPUs (AMD EPYC).", "PBEsol single point with optical matrix elements, in VASP, 6 runs (192 atoms): 257 to 397 s each on 32 vCPUs (AMD EPYC, Intel Xeon).", "LDA single point with optical matrix elements, in VASP, 6 runs (192 atoms): 248 to 367 s each on 32 vCPUs (AMD EPYC, Intel Xeon)."]}